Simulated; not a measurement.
{"formula": "La3Pt2In3", "space_group": "P-62m", "property": "electric field gradients and quadrupole couplings", "method": {"name": "r²SCAN", "program": "dft", "known_error": "These runs use's own PAW data, which differ from the ground state's."}, "notes": ["The gradients are for atoms at rest. Vzz is the tensor's principal value of largest size. A coupling is the size of eQVzz/h, for the isotope's tabulated quadrupole moment Q (Stone, IAEA, INDC(NDS)-0833, 2021).", "Spin–orbit coupling is left out, which can move the gradients at and beside Pt and In. In our tests it moved some heavy elements' by next to nothing, and Bi's in Bi₂Se₃ by over half.", "We haven't compared a gradient at Pt with measurement, so the known error doesn't cover it."], "caution": "Some of these results are doubtful; see the notes after them.", "structure": {"cell": {"a": 7.902, "c": 3.916}, "sites": [["La", "3f", 0.4192, 0, 0], ["Pt", "2d", "1/3", "2/3", 0.5], ["In", "3g", 0.7727, 0, 0.5]], "relaxed_in": "r²SCAN", "starting_structure": "a calculated one from the Alexandria database"}, "values": {"sites": {"La": {"Vzz_1e21_V_per_m2": 5.34, "asymmetry": 0.46, "isotope": "139La", "quadrupole_coupling_size_MHz": 26.6, "highest_NQR_line_MHz": 5.58}, "Pt": {"Vzz_1e21_V_per_m2": 31.2, "asymmetry": 0.0, "Vzz_axis": "along c"}, "In": {"Vzz_1e21_V_per_m2": -9.19, "asymmetry": 0.41, "isotope": "115In", "quadrupole_coupling_size_MHz": 172, "highest_NQR_line_MHz": 28.2}}}, "ground_state": {"method": "r²SCAN", "program": "dft", "energy_above_hull_meV_per_atom": 42, "magnetic_order": "none"}, "notes_on_the_results": {"notes": ["By Löwdin's projections in the DFT code, Pt's d orbitals hold 9.01 electrons, and dxy + dx²−y² − (dxz + dyz)/2 − dz² is +0.02, with z along the axis of Vzz. These counts move charge from anions to cations, so they compare only between sites with like neighbours, and to about 0.03 electron. A positive imbalance makes Vzz more positive, but uneven p orbitals, which aren't counted, often outweigh it.", "The gradient at Pt is what is left of large parts that cancel.", "At La and In, a coarser mesh of k-points may change the gradient by up to a quarter, or by 0.04 × 10²¹ V/m² where it is small."]}, "run_times": {"this_property": ["r²SCAN single point with electric field gradients (8 atoms, 2,541 k-points): 1.7 min on 4 vCPUs (Intel Xeon).", "r²SCAN single point with electric field gradients on a coarser k-mesh as a check (8 atoms, 1,024 k-points): 82 s on 4 vCPUs (Intel Xeon).", "r²SCAN single point (8 atoms, 637 k-points): 35 s on 4 vCPUs (AMD EPYC).", "Together these used 15 vCPU-minutes."]}}